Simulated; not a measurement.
{"formula": "Au2In3Sn", "space_group": "R3m", "property": "electric field gradients and quadrupole couplings", "method": {"name": "r²SCAN", "program": "dft", "known_error": "In our tests on 74 crystals, 83 quadrupole couplings of various elements lay typically 10% from the measured ones, and within 25% four times in five, though small ones can be far off."}, "notes": ["Spin–orbit coupling is left out, which can move the gradients at and beside Au, In and Sn. In our tests it moved some heavy elements' by next to nothing, and Bi's in Bi₂Se₃ by over half.", "The remaining notes are on the crystal's structure and ground state.", "r²SCAN puts grey tin, the reference for Sn, about 0.1 eV per atom too far below white tin, the metal (against the real difference in Mehl et al., arXiv:2010.07168). So a metal's formation energy can be about 0.1 eV too high for each Sn atom, as our fit to measured intermetallics also finds, with a wide scatter. That changes its energy above the hull only where elemental Sn is a competing phase."], "caution": "Some of these results are doubtful; see the notes after them.", "structure": {"cell": {"a": 4.669, "c": 22.994}, "sites": [["Au", "3a", 0, 0, 0], ["Au", "3a", 0, 0, 0.5006], ["In", "3a", 0, 0, 0.1233], ["In", "3a", 0, 0, 0.3757], ["In", "3a", 0, 0, 0.6271], ["Sn", "3a", 0, 0, 0.8757]], "relaxed_in": "r²SCAN", "starting_structure": "a calculated one, made by putting other elements into a structure from the Materials Project or the Crystallography Open Database and relaxing it with the learned potential PET-OMat"}, "values": {"sites": null}, "ground_state": {"method": "r²SCAN", "program": "dft", "energy_above_hull_meV_per_atom": 6, "magnetic_order": "none"}, "notes_on_the_results": {"notes": ["The gradients are for atoms at rest. Vzz is the tensor's principal value of largest size, in 10²¹ V/m², and η its asymmetry. C_Q is the size of eQVzz/h, for ¹⁹⁷Au, which has spin 3/2 and Q = +547 mb (Stone, IAEA, INDC(NDS)-0833, 2021). A site's number counts its element's sites in the structure's order. None is given as a value, since a gradient at Au didn't settle.", "At Au1, Vzz = +0.76 along c (along its bonds to In and Sn) and η = 0, so ¹⁹⁷Au has C_Q = 10.0 MHz and its NQR line at 5.00 MHz. A coarser mesh of k-points changes it by 13%.", "The gradient at Au2 didn't settle, since its Vzz of about +0.28 changes by 0.10 on a coarser mesh of k-points.", "By Löwdin's projections, Au1's d orbitals hold 9.59 electrons, and dxy + dx²−y² − (dxz + dyz)/2 − dz² is +0.01, with z along the axis of Vzz. These counts move charge from anions to cations, so they compare only between sites with like neighbours, and to about 0.03 electron. A positive imbalance makes Vzz more positive, but uneven p orbitals, which aren't counted, often outweigh it.", "Vzz at other sites: In1 −1.21, In2 −0.34, In3 +2.03, Sn +0.75.", "At another element's site that isn't called unsure, a coarser mesh of k-points may change the gradient by up to a quarter, or by 0.04 × 10²¹ V/m² where it is small."]}, "run_times": {"this_property": ["r²SCAN single point with electric field gradients (6 atoms, 2,916 k-points, 800 eV cutoff): 51 s on 16 vCPUs (AMD EPYC).", "r²SCAN single point with electric field gradients (6 atoms, 1,372 k-points, 800 eV cutoff): 85 s on 4 vCPUs (AMD EPYC).", "r²SCAN single point (6 atoms, 784 k-points): 29 s on 4 vCPUs (AMD EPYC).", "Together these used 21 vCPU-minutes."]}}